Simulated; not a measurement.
{"formula": "ZnGa2O4", "space_group": "Fd-3m", "property": "an insulator's gap by GW with its levels iterated, and r²SCAN's screening held", "method": {"name": "evGW₀, starting from the crystal as relaxed in r²SCAN", "program": "VASP 6.6.1; our DFT code", "as_run": ["evGW₀, by VASP on top of our DFT code's G₀W₀, on the structure that r²SCAN relaxed in our DFT code, without spin–orbit coupling or phonons. The levels in G are iterated, while the orbitals and the screening stay r²SCAN's. G₀W₀'s gap includes the effect of the self-energy's off-diagonal terms."], "by_quantity": ["band gap, least direct gap: evGW₀"], "in_general": "The quasiparticle levels are put back into the Green's function until they reproduce themselves, while the orbitals and the screening stay r²SCAN's. That suits s and p semiconductors, and fails where r²SCAN's bands are poor. Spin–orbit coupling and phonons are left out. On nine simple solids it missed measured gaps, with phonons' effect removed, by 0.1 eV on average and 0.4 at worst. Those tests extrapolated the basis, where this calculation takes our DFT code's correction for it, and their errors needn't hold where compact d or f levels form a band edge. None of these tests had the self-energy's off-diagonal terms. Our DFT code calculates the first step and VASP the further cycles. Our own scripts extrapolate the first step in k-points, apply our DFT code's correction for the incomplete basis and the effect of its off-diagonal terms, add the cycles' change, and interpolate onto denser bands."}, "caution": "Some of these results are doubtful; see the notes after them.", "structure": {"origin_choice": 2, "cell": {"a": 8.328}, "sites": [["Zn", "8a", 0.125, 0.125, 0.125], ["Ga", "16d", 0.5, 0.5, 0.5], ["O", "32e", 0.2616, 0.2616, 0.2616]], "relaxed_in": "r²SCAN", "starting_structure": "a calculated one from the Materials Project"}, "values": {"band_gap_by_evGW₀_in_eV": 5.47, "least_direct_gap_by_evGW₀_in_eV": 5.65}, "notes_on_the_results": {"notes": ["evGW₀, by VASP on top of our DFT code's G₀W₀, on the structure that r²SCAN relaxed in our DFT code, without spin–orbit coupling or phonons. The levels in G are iterated, while the orbitals and the screening stay r²SCAN's. G₀W₀'s gap includes the effect of the self-energy's off-diagonal terms.", "Band gap by evGW₀: 5.47 eV, indirect, from a point near k = (0.5, 0.5, 0) to Γ. The least direct gap is 5.65 eV, at Γ. Here k is in the reciprocal axes of the conventional cell.", "Between the two edge states r²SCAN gives a gap of 3.24 eV, one step of GW from it gives 5.16 and evGW₀ gives 5.47.", "One step keeps only the share Z of the correction, 0.79 at the top and 0.85 at the bottom.", "Convergence: the first step is our DFT code's, extrapolated in its k-mesh, and with that program's own correction for its incomplete basis, which VASP's cycles lack. The first step also has the self-energy's off-diagonal terms, which let the bands mix and change its gap by −0.08 eV. The cycles lack those too. What the cycles add to it is VASP's, on 16 k-points with the screening cut off at 100 eV. The numerical error is about ±0.28 eV, its largest part from the first step. That error's share from the basis isn't measured for this crystal, but is taken as 40% of G₀W₀'s correction for it, and at least 0.25 eV, with more for the cycles.", "The compact d levels of Zn converge very slowly with the basis in GW, so where they form a band edge, the gap rests on our DFT code's correction for that basis, and may be off by a few tenths of an eV. But its accuracy isn't established for Zn, where the error may be larger. Where r²SCAN mixes Zn's filled 3d levels into the valence top, the off-diagonal terms can undo part of that and raise the top, though no second code has checked by how much. The weights Z, the gaps between the same states and any remark on the bands' order are for the states before they mix.", "The self-energy's off-diagonal terms, which G₀W₀ usually leaves out, are included here."], "on_the_method": {"caveats": ["The compact d levels of Zn converge very slowly with the basis in GW, so where they form a band edge, the gap rests on our DFT code's correction for that basis, and may be off by a few tenths of an eV. But its accuracy isn't established for Zn, where the error may be larger.", "The self-energy's off-diagonal terms, which G₀W₀ usually leaves out, are included here.", "The numerical error is about ±0.28 eV, its largest part from the first step. That error's share from the basis isn't measured for this crystal, but is taken as 40% of G₀W₀'s correction for it, and at least 0.25 eV, with more for the cycles."], "uncertainty_of_the_calculation": {"band gap": "0.28 eV"}}}, "run_times": {"this_calculation": ["Our DFT code, G₀W₀@r²SCAN quasiparticle energies with their ground state, 2 runs (14 atoms, 390 bands, 100 eV screening cutoff): 21 s (16 k-points) and 2.4 min (4×4×4 k-mesh) on 4 vCPUs (Intel Xeon).", "Our DFT code, G₀W₀@r²SCAN quasiparticle energies without the basis correction, with their ground state (14 atoms, 4×4×4 k-mesh, 390 bands, 100 eV screening cutoff): 83 s on 4 vCPUs (Intel Xeon).", "Our DFT code, G₀W₀@r²SCAN quasiparticle energies with the basis correction, with their ground state (14 atoms, 4×4×4 k-mesh, 276 bands, 100 eV screening cutoff): 98 s on 4 vCPUs (Intel Xeon).", "Our DFT code, G₀W₀@r²SCAN quasiparticle energies with the basis correction and off-diagonal terms, with their ground state (14 atoms, 4×4×4 k-mesh, 276 bands, 100 eV screening cutoff): 65 s on 4 vCPUs (Intel Xeon).", "Our DFT code, r²SCAN single point with band energies (14 atoms, 4×4×4 k-mesh, bands at 4 k-points): 2 s on 4 vCPUs (Intel Xeon)."]}}